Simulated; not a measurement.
{"series": "Capture at the (-1/-2) level of defects on a site of O in monoclinic HfO₂", "what_changes": "the atom that is put in", "about": "These values are gathered from the members' own records, and the series may have further members that aren't given here. A pair of members is compared in the methods that have both. The methods disagree on it if two put it in opposite orders, each by more than any stated margin, and it's otherwise too close to tell if one is within that margin. Signs are counted likewise. A percentage is null where the mean size is within the margin. Agreement between methods doesn't show that they're right.", "quantities": [{"quantity": "the level above the valence band, in eV", "methods_and_checks": ["DFT, in supercells of 120 to 224 sites, with the screened hybrid HSE06, r²SCAN with 1/ε∞ of exact exchange (DD-r²SCAN), the middle-range hybrid HISS and plain r²SCAN. Each has its own band edges and its own curves, along the line between the two charges' minima. A small v is a vacancy. HSE06's levels passed their lab check, missing 55 measured ones, mostly in Si, Ge and GaN, by 0.13 eV on average (10% of the gap), while HISS's and r²SCAN's failed it. HSE06's differences within a host missed by 0.14 eV, nearly their own mean size, its only three in oxides were about 0.4 eV too shallow, and no gate oxide or silicon nitride was checked."], "members": [{"member": "v_O", "note": "It lies on site 1 of O's 2 kinds (4 Hf at a mean 2.20 Å in the crystal). Its own record has further notes. It's outside the gap in r²SCAN.", "HSE06": 5.66, "DD-r²SCAN": 6.16, "HISS": 6.43, "r²SCAN": 4.76}, {"member": "C_O", "note": "It lies on site 1 of O's 2 kinds (4 Hf at a mean 2.20 Å in the crystal). -1 is never the stable charge.", "HSE06": 2.98, "DD-r²SCAN": 3.52, "HISS": 3.68, "r²SCAN": 2.27}], "agreement": {"margin": 0.03, "all methods": {"on_each_member's_sign": {"agree": 2, "disagree": 0}, "on_each_pair's_order": {"agree": 1, "disagree": 0}}, "DD-r²SCAN against HSE06": {"on_each_member's_sign": {"agree": 2, "disagree": 0}, "on_each_pair's_order": {"agree": 1, "disagree": 0}, "mean_difference": 0.52, "mean_absolute_difference_as_percent_of_the_mean_size": 12.0, "mean_absolute_difference_in_changes_between_members_as_percent_of_their_mean_size": 1.5}, "HISS against HSE06": {"on_each_member's_sign": {"agree": 2, "disagree": 0}, "on_each_pair's_order": {"agree": 1, "disagree": 0}, "mean_difference": 0.735, "mean_absolute_difference_as_percent_of_the_mean_size": 17.0, "mean_absolute_difference_in_changes_between_members_as_percent_of_their_mean_size": 2.6}, "r²SCAN against HSE06": {"on_each_member's_sign": {"agree": 2, "disagree": 0}, "on_each_pair's_order": {"agree": 1, "disagree": 0}, "mean_difference": -0.805, "mean_absolute_difference_as_percent_of_the_mean_size": 18.6, "mean_absolute_difference_in_changes_between_members_as_percent_of_their_mean_size": 7.1}}}, {"quantity": "the mean of the two charges' relaxation energies, in eV", "methods_and_checks": ["DFT, in supercells of 120 to 224 sites, with the screened hybrid HSE06, r²SCAN with 1/ε∞ of exact exchange (DD-r²SCAN), the middle-range hybrid HISS and plain r²SCAN. Each has its own band edges and its own curves, along the line between the two charges' minima. A small v is a vacancy. These missed their lab check: 20 in HSE06, mostly in GaN, were too large by 0.17 eV on average (53% of their mean), as an offset and not a factor, though changes within a host were good to 28%."], "members": [{"member": "v_O", "note": "It lies on site 1 of O's 2 kinds (4 Hf at a mean 2.20 Å in the crystal). Its own record has further notes. HSE06's, DD-r²SCAN's, HISS's and r²SCAN's rest on an extended curve.", "HSE06": 0.68, "DD-r²SCAN": 0.73, "HISS": 0.75, "r²SCAN": 0.57}, {"member": "C_O", "note": "It lies on site 1 of O's 2 kinds (4 Hf at a mean 2.20 Å in the crystal). -1 is never the stable charge.", "HSE06": 0.97, "DD-r²SCAN": 1.01, "HISS": 1.04, "r²SCAN": 0.91}], "agreement": {"margin": 0.03, "all methods": {"on_each_member's_sign": {"agree": 2, "disagree": 0}, "on_each_pair's_order": {"agree": 1, "disagree": 0}}, "DD-r²SCAN against HSE06": {"on_each_member's_sign": {"agree": 2, "disagree": 0}, "on_each_pair's_order": {"agree": 1, "disagree": 0}, "mean_difference": 0.045, "mean_absolute_difference_as_percent_of_the_mean_size": 5.5, "mean_absolute_difference_in_changes_between_members_as_percent_of_their_mean_size": 3.4}, "HISS against HSE06": {"on_each_member's_sign": {"agree": 2, "disagree": 0}, "on_each_pair's_order": {"agree": 1, "disagree": 0}, "mean_difference": 0.07, "mean_absolute_difference_as_percent_of_the_mean_size": 8.5, "mean_absolute_difference_in_changes_between_members_as_percent_of_their_mean_size": 0.0}, "r²SCAN against HSE06": {"on_each_member's_sign": {"agree": 2, "disagree": 0}, "on_each_pair's_order": {"agree": 1, "disagree": 0}, "mean_difference": -0.085, "mean_absolute_difference_as_percent_of_the_mean_size": 10.3, "mean_absolute_difference_in_changes_between_members_as_percent_of_their_mean_size": 17.2}}}, {"quantity": "the classical barrier to capturing an electron, in eV, where the level is in the gap and the curves give one under 2.5", "methods_and_checks": ["DFT, in supercells of 120 to 224 sites, with the screened hybrid HSE06, r²SCAN with 1/ε∞ of exact exchange (DD-r²SCAN), the middle-range hybrid HISS and plain r²SCAN. Each has its own band edges and its own curves, along the line between the two charges' minima. A small v is a vacancy. These missed their lab check: half of 16 in HSE06 were 0.12 to 2.3 eV where the measured activation energy is under 0.09, so a high one doesn't show that the real capture is slow."], "members": [{"member": "v_O", "note": "It lies on site 1 of O's 2 kinds (4 Hf at a mean 2.20 Å in the crystal). Its own record has further notes. HSE06's and DD-r²SCAN's rest on an extended curve.", "DD-r²SCAN": 0.03}, {"member": "C_O", "note": "It lies on site 1 of O's 2 kinds (4 Hf at a mean 2.20 Å in the crystal). -1 is never the stable charge."}]}]}